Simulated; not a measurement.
{"formula": "Ti4WC5", "space_group": "R-3m", "property": "Bader charges", "method": {"name": "r²SCAN, with Bader's analysis of the density", "program": "our DFT code", "known_error": "In our tests on over 100 crystals, our DFT code's and VASP's mean charges of an element differed by 0.01 e in the median, and by about 0.3 e at most, in perchlorates, where our DFT code's match a calculation with all the electrons."}, "notes": ["Sites are numbered by element in the order of the structure's list, and are given only where an element's atoms differ by 0.05 e or more.", "A Bader charge is not an oxidation state: in a salt it's usually smaller, and in an alloy it also counts how the atoms share the space.", "Our own script averages the atoms' charges, and gives any maximum of the density on a bond between two like atoms of a non-metal or metalloid to those atoms.", "Electrons between the atoms, as in an electride, count as an atom's unless the density has a maximum there.", "The values leave out spin–orbit coupling."], "structure": {"cell": {"a": 3.058, "c": 37.647}, "sites": [["Ti", "6c", 0, 0, 0.1997], ["Ti", "6c", 0, 0, 0.4007], ["W", "3a", 0, 0, 0], ["C", "3b", 0, 0, 0.5], ["C", "6c", 0, 0, 0.0999], ["C", "6c", 0, 0, 0.3]], "relaxed_in": "r²SCAN", "starting_structure": "a calculated one from the Materials Project"}, "values": {"mean_charges_e": {"Ti": 1.8, "W": 1.75, "C": -1.79}, "charges_of_unlike_sites_e": {"C1": -1.82, "C2": -1.82, "C3": -1.74}, "mean_basin_volumes_Å3": {"Ti": 7.8, "W": 11.1, "C": 11.9}}, "ground_state": {"method": "r²SCAN", "program": "our DFT code", "energy_above_hull_meV_per_atom": 48, "magnetic_order": "none"}, "run_times": {"this_property": ["Our DFT code, r²SCAN single point with Bader charges (10 atoms, 1,024 k-points): 20 s on 4 vCPUs (AMD EPYC)."]}}